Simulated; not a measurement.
{"material": "Im-3m Ta(100) on Pm-3m Po(100)", "family": "joints between two conductors", "design": {"substrate": "Po", "film": "Ta", "fit": 1}, "method": "One abrupt interface between two stoichiometric slabs in vacuum, at 0 K, with the film strained to the substrate. Indices are on the axes of each space group's standard setting. Each crystal was relaxed beforehand in r²SCAN+rVV10 in VASP. The learned potential PET-MAD ranked its faces and endings, and with D3 chose the arrangement, and but for magnetic metals and some other magnets set the film's thinning and inner displacements and each slab's far face, which DFT holds as they are. r²SCAN+rVV10 in our DFT code (PAW, 480 eV, dipole correction) relaxed up to 6 Å on each side of the interface, and the same atoms of each slab alone, for up to three pairs of endings. The values are those of the pair with the highest work of separation less the cost of its two cuts, which is the potential's less what the bare slabs gain in DFT.", "check_against_measurements": {"summary": "The works were compared with published values for 30 pairs. The 6 pairs of solid elements, whose values rest on estimated surface energies, were 0.27 J/m² off (root mean square), but the 24 of a metal on a carbide, nitride or boride, mostly measured as liquid drops and then raised by 28% (the median by which the solid metals' calculated surface energies exceed their liquids' measured surface tensions), were 1.3 J/m² too high on average, and their differences hardly beat predicting none (1.15 against 1.26 J/m²). The work functions of 41 faces, nearly all of elements, were 0.31 eV off, and 0.11 eV too low on average. Works between other compounds, and the distance, are unchecked. About a fifth of the library was added after this comparison: most of its magnets, ordered alloys and semimetals, every crystal of over 24 atoms, and those with Pr, Nd or a noble gas.", "properties": {"work of separation": {"bar": "missed, with an error in a change of 1.18 J/m², against a bar of 0.45 and 1.44 for predicting no change", "least_change_taken_as_resolved": "1.45 J/m²"}, "contact potential": {"bar": "missed, with an error in a change of 0.41 eV, against a bar of 0.30 and 0.82 for predicting no change", "least_change_taken_as_resolved": "0.45 eV"}}}, "warnings": ["Nothing tests how far the two crystals would react in time, or whether this interface could be grown. Other faces, endings or oxygen contents can give very different values."], "caution": "Some of these results are doubtful; see the notes after them.", "substrate": {"formula": "Po", "space_group": "Pm-3m", "lattice_lengths_A": [3.315, 3.315, 3.315], "face": "(100)", "cells_in_the_ending": 1, "outer_planes_before_relaxing": "Po, Po at 3.3 Å", "bare_work_function_eV": 4.51}, "film": {"formula": "Ta", "space_group": "Im-3m", "lattice_lengths_A": [3.294, 3.294, 3.294], "face": "(100)", "cells_in_the_ending": 1, "outer_planes_before_relaxing": "Ta, Ta at 1.6 Å", "note": "The lattice lengths are the unstrained crystal's, and the bare levels the strained film's.", "bare_work_function_eV": 3.96}, "fit": "1 cell of Ta(100) on 1 of Po(100), with [010] along [010], in 11.0 Å² and 11 atoms; the film is strained by +0.6% and +0.6% in the plane and −0.8% along its normal", "values": {"work_of_separation_J_per_m2": 3.38, "shortest_distance_across_A": 2.94, "contact_potential_eV": -0.55}, "standard_errors": {}, "definitions": {"work_of_separation_J_per_m2": "The energy to part the interface into two relaxed slabs, with the film still strained.", "shortest_distance_across_A": "The shortest distance between an atom of the substrate and one of the film.", "contact_potential_eV": "The film's work function less the substrate's, on the bare faces that join."}, "search": ["the learned potential PET-MAD, with D3's dispersion, relaxed 32 placings, and has a work of separation of 3.25 J/m² for this one"], "other_endings": [], "bonding": "shortest distance across 2.94 Å (Ta–Po, the film's atom first); contacts within 1.17 times their covalent radii and 0.7 Å of both atoms' shortest: Ta–Po 45.5 per nm² at 2.94–3.36 Å", "structure": {"cell_A": [[3.315, 0.0, 0.0], [0.0, 3.315, 0.0], [0.0, 0.0, 34.56]], "symbols": "Po Po Po Po Ta Ta Ta Ta Ta Ta Ta", "substrate_atoms": 4, "positions_from_the_learned_potential_A": [[3.3, 3.28, 6.74], [0.0, 3.3, 10.17], [0.01, 3.3, 13.28], [1.67, 1.67, 16.49], [0.0, 0.02, 27.82], [1.66, 1.67, 26.4], [0.01, 0.02, 24.74], [1.67, 1.67, 23.08], [0.01, 0.02, 21.46], [1.67, 1.67, 19.84], [0.01, 0.01, 18.29]], "relaxed_positions_A": [[3.3, 3.28, 6.74], [0.0, 3.3, 10.17], [0.01, 3.32, 13.47], [1.67, 1.66, 16.7], [0.0, 0.0, 28.07], [1.66, 1.66, 26.65], [0.01, 0.0, 24.99], [1.67, 1.66, 23.32], [0.01, 0.01, 21.69], [1.67, 1.66, 20.06], [0.01, 0.0, 18.48]], "largest_force_eV_per_A": 0.048}, "notes_on_the_results": {"warnings": ["The joined cell has rearranged, moving an atom of Po in Po by 2.3 Å, and another search could end elsewhere."]}, "run_times": ["structure search with the learned potential PET-MAD and D3 (11 atoms): 86 s on 16 vCPUs (AMD EPYC).", "r²SCAN+rVV10 relaxation of a slab in our DFT code, 2 runs (4 to 11 atoms): 35 to 78 s each on 16 vCPUs (AMD EPYC).", "r²SCAN+rVV10 single point of a slab in our DFT code, 2 runs (4 to 11 atoms): 7 to 45 s each on 16 vCPUs (AMD EPYC, Intel Xeon).", "r²SCAN+rVV10 relaxation of a slab in our DFT code (7 atoms): 20 s on 16 vCPUs (AMD EPYC).", "r²SCAN+rVV10 single point of a slab in our DFT code (7 atoms): 7 s on 16 vCPUs (AMD EPYC)."]}